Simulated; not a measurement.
{"formula": "CoP2", "space_group": "P2_1/c", "property": "relaxed structure and ground state", "method": {"name": "r²SCAN+D4", "program": "dft", "in_general": "The crystal is relaxed with density functional theory in a plane-wave PAW code, using r²SCAN+D4, with spin. That is r²SCAN, a meta-GGA functional, with the D4 correction for dispersion forces. DFT starts from a learned potential's guess (PET-MAD or PET-OMat) where that lies near the starting structure, and from the starting structure too where the guess goes far. A few collinear magnetic orders are tried wherever a moment survives, and the relaxation keeps the starting symmetry unless such an order lowers it. All this is at 0 K, for perfectly ordered crystals, without zero-point energy, spin–orbit coupling or a Hubbard U. D4 adds an attraction between pairs of atoms, whose strength goes by their elements, their numbers of neighbours and their estimated charges, and a term for triples. For many elements the pairs' strength can change abruptly with the number of neighbours, which put steps of up to 40 meV per atom in the energies of their measured crystals as we scaled the cells. Such steps turned up with Be, Na, Mg, K, Ca, Cr, Mn, Fe, Co, Ni, Rb, Sr, Tc, Ru, Pd, In, Sn, Cs, Ba, Eu, Re, Os, Tl and Pb, though seldom with some of them. Smaller ones, of up to about 7 meV per atom, also turned up with some of the other elements, most often Mo and W.", "caveats": ["r²SCAN puts the magnetic metals Cr, Fe and Co too low in energy beside many of their compounds, so one that has been made can seem unstable, most of all where that element is among its competing phases. In our tests, the formation energies of CoSb, Co₂P, Zr₂Co, HfCo₂, FeGe, FeSi and Cr₃Si lay about 0.1 to 0.2 eV per atom above measured ones, but those of Pt's alloys with Cr or Fe (CrPt₃, FePt, FePt₃ and Fe₃Pt) lay about as far below."]}, "notes": ["r²SCAN puts the magnetic metals Cr, Fe and Co too low in energy beside many of their compounds, so one that has been made can seem unstable, most of all where that element is among its competing phases. In our tests, the formation energies of CoSb, Co₂P, Zr₂Co, HfCo₂, FeGe, FeSi and Cr₃Si lay about 0.1 to 0.2 eV per atom above measured ones, but those of Pt's alloys with Cr or Fe (CrPt₃, FePt, FePt₃ and Fe₃Pt) lay about as far below.", "The dispersion term of r²SCAN+D4 can change abruptly with an atom's number of neighbours. As we scaled measured crystals' cells, this put steps of up to 9 meV per atom in the energies of some with Co. We didn't check this crystal or its elements' references for such a step. One could make its cell and energy wrong."], "structure": {"cell": {"a": 5.501, "b": 5.506, "c": 5.569, "beta": 114.42}, "sites": [["Co", "4e", 0.228, 0.0017, 0.2121], ["P", "4e", 0.1606, 0.1281, 0.8183], ["P", "4e", 0.3424, 0.6265, 0.1324]], "relaxed_in": "r²SCAN+D4", "starting_structure": "a measured one from the Crystallography Open Database", "before_relaxation": {"space_group": "P2_1/c", "cell": {"a": 5.551, "b": 5.549, "c": 5.614, "beta": 114.71}, "sites": [["Co", "4e", 0.2292, 0.0012, 0.2141], ["P", "4e", 0.1617, 0.1279, 0.818], ["P", "4e", 0.341, 0.6267, 0.1352]]}}, "values": {"volume_Å3_per_atom": 12.8, "density_g_per_cm3": 5.23, "formation_energy_eV_per_atom": -0.556, "band_gap_eV": 0.57, "least_direct_gap_eV": 0.58, "magnetic_order": "none"}, "measured": ["Measured at an unlisted temperature: a = 5.551 Å, b = 5.549 Å, c = 5.614 Å and β = 114.71° (Jeitschko et al., Journal of Solid State Chemistry 52, 320, 1984; COD 1536136). The relaxed volume is 2.2% smaller. In the measured cell, the relaxed fractional coordinates put every atom within 0.02 Å of its measured place."], "notes_on_the_results": {"notes": ["Relaxed CoP₂: space group P2_1/c, 12 atoms in the primitive cell, 12.80 Å³ per atom, 5.23 g/cm³", "Neighbours: Co has 6 P at 2.18 to 2.27 Å and 1 Co at 2.64 Å [CoP₆ octahedron, angles 80 to 106°]. P1 has 3 Co (1 at 2.18, 1 at 2.19 and 1 at 2.20 Å) and 1 P at 2.21 Å. P2 has 1 P at 2.21 Å and 3 Co (2 at 2.26 and 1 at 2.27 Å).", "Formation energy: −0.556 eV per atom, from ferromagnetic fcc Co (space group Fm-3m; r²SCAN+D4 puts this form 26 meV per atom lower than hcp Co) and black P (space group Cmce; measured enthalpies start from red P or else from white P, which lies higher).", "Magnetism: no moments survive from a start with parallel spins.", "Band gap (r²SCAN+D4): 0.57 eV, indirect, from the zone-boundary point k = (0.5, 0, 0) to a point near k = (0.03, 0.02, 0.23). The least direct gap is 0.58 eV, at the zone-boundary point k = (0.5, 0, 0). Here k is in the reciprocal axes of the conventional cell."]}, "run_times": {"this_calculation": ["The learned potential PET-OMat, first guess at the structure, which DFT may not use (12 atoms): 7 s on 4 vCPUs (Intel Xeon).", "r²SCAN+D4 single point, 3 runs (12 atoms): from 9 s (60 k-points, spin-polarised) to 12 s (256 k-points) on 4 vCPUs (AMD EPYC), summing to 31 s.", "r²SCAN+D4 relaxation (12 atoms, 128 k-points, 6 steps): 10 s on 16 vCPUs (Intel Xeon).", "r²SCAN+D4 single point with band energies, 2 runs (12 atoms, 144 k-points): 7 s (bands at 76 k-points) and 9 s (bands at 245 k-points) on 16 vCPUs (AMD EPYC).", "Together these used 9.5 vCPU-minutes."]}}